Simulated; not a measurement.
{"material": "amorphous Al₃₈Si₃₀Ta₂₅Y₇ oxide", "family": "silicate, aluminate and oxynitride glasses", "design": {"Al": 38, "Mg": 0, "Sr": 0, "La": 0, "Y": 7, "Sc": 0, "Ta": 25, "Ti": 0, "nitrogen": 0}, "nominal_atomic_percent": {"Al": 13.1, "Si": 10.35, "Ta": 8.62, "Y": 2.41, "O": 65.52}, "method": "A learned potential (a NEP fitted to r²SCAN) cooled 16 melts of about 398 atoms from 3489 K at 7 K/ps in LAMMPS. Anions were kept from pairing in the melts, and any percentage of N in the name is of the anions. The densities and neighbours are the potential's, at 300 K, over the 16 that stayed amorphous. The mean coordination counts the anions around a cation, which lie within 2.4 Å of Al, 2.1 Å of Si, 2.6 Å of Ta and 3 Å of Y. The neighbours are counted in the same way. The rest are means over small cells, which the potential quenched faster. r²SCAN in the DFT code relaxed the atoms without spin, in a cell whose volume the potential had set, and HSE06 was run on the result. A gap lies between a cell's highest filled and lowest empty levels at Γ, so tail and defect states count. The formation energy is from the elements' crystals and O₂ and N₂ molecules, with no correction. The quench is many orders of magnitude faster than any real melt's, and the glass has no hydrogen or pores, so a deposited film may be denser or lighter. This composition may crystallise or unmix when it is really melted.", "check_against_measurements": {"summary": "This method's density was compared with 56 measurements on bulk silicate, aluminate and oxynitride glasses, of which 23 were new after the potential's last refit. It was 4% low on average and 11% low at worst, in the only glass with Ta, and a change between two glasses was off by 3.7% (root mean square). Only one glass had Ti, and every one with nitrogen also had Mg, Sr, Sc, Y or La. The number density is the same quantity over the known mean mass, so it has the same errors. No deposited film was compared, and nor was any gap, formation energy or coordination number.", "properties": {"density": {"bar": "met", "least_change_taken_as_resolved": "8%"}, "number density": {"bar": "met", "least_change_taken_as_resolved": "8%"}}}, "density_g_per_cm3": {"mean": 4.034, "standard_error": 0.024}, "atoms_per_nm3": {"mean": 70.089, "standard_error": 0.411}, "mean_coordination": {"mean": 4.613, "standard_error": 0.014}, "formation_energy_ev_per_atom": {"mean": -3.044, "standard_error": 0.007}, "r2scan_gap_ev": {"mean": 3.917, "standard_error": 0.192}, "hse06_gap_ev": {"mean": 5.081, "standard_error": 0.198}, "each_glass_density_g_per_cm3": [4.102, 4.072, 4.074, 3.976, 4.07, 3.858, 4.023, 3.948, 4.095, 3.929, 3.997, 3.961, 4.119, 4.104, 3.975, 4.249], "neighbours": {"Al": {"O": {"number": 4.26, "distance_angstrom": 1.799}}, "Si": {"O": {"number": 4.003, "distance_angstrom": 1.629}}, "Ta": {"O": {"number": 5.311, "distance_angstrom": 1.978}}, "Y": {"O": {"number": 6.649, "distance_angstrom": 2.389}}}, "small_cells": {"asked": 6, "relaxed": 6, "with_hse06": 6, "whose_relaxation_ended_early": 0, "with_crystalline_order": 0}, "run_times": ["a learned potential's quench at 7 K/ps in LAMMPS, 4 melts to a run, 4 runs (397 to 398 atoms): 3,334 to 3,990 s each on 4 vCPUs (AMD EPYC).", "a learned potential's quench of 6 small cells in LAMMPS (81 atoms): 192 s on 4 vCPUs (Intel Xeon).", "r²SCAN relaxation, 6 runs (79 to 84 atoms): 42 to 135 s each on 16 vCPUs (AMD EPYC, Intel Xeon).", "r²SCAN single point, 6 runs (79 to 84 atoms): 6 to 27 s each on 16 vCPUs (AMD EPYC, Intel Xeon).", "HSE06 single point, 6 runs (79 to 84 atoms): 12 to 38 s each on 16 vCPUs (AMD EPYC, Intel Xeon)."]}